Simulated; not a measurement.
{"formula": "La4RuN", "space_group": "C2/m", "property": "magnetic moments under pressure", "method": {"name": "r²SCAN+rVV10, from cells of slightly less and more volume with the shape and atoms relaxed, at 0 K", "program": "dft", "known_error": "In our tests of r²SCAN on three strongly magnetic metals, the net moment's fall with pressure was within 12% of the measured one in two of them, but three times too small in YFe₂, and in 29 crystals whose d ln m/d ln V was 1 or more, another meta-GGA found no magnetic order in half, and typically differed by a factor of two in the rest."}, "notes": ["Its molecules, chains or layers are only weakly bound to one another, so the modulus, and any slope per GPa, is rough."], "caution": "The crystal's structure or ground state is in some doubt; see the notes after the results.", "structure": {"cell": {"a": 13.204, "b": 4.027, "c": 6.757, "beta": 103.55}, "sites": [["La", "4i", 0.1089, 0, 0.3903], ["La", "4i", 0.3851, 0, 0.1544], ["Ru", "2a", 0, 0, 0], ["N", "2d", 0, 0.5, 0.5]], "relaxed_in": "r²SCAN+rVV10", "starting_structure": "a calculated one from the Alexandria database"}, "values": {"log_moment_slope_with_log_volume": -7.8, "hydrostatic_bulk_modulus_GPa": 31.8}, "ground_state": {"method": "r²SCAN+rVV10", "program": "dft", "energy_above_hull_meV_per_atom": 94, "magnetic_order": "ferromagnetic", "kind_of_order_is_decided_in_this_method": false}, "notes_on_the_results": {"notes": ["With 2% less and more volume (steps of 0.02 in ln V), and the shape and atoms relaxed, in the same magnetic order, the pressure changes by +0.64 and −0.63 GPa, which is a bulk modulus of 31.8 GPa. Each 1% of volume changes a by 0.72%, b by 0.27% and c by 0.06%, and the angles too.", "The integral of the spin density's size, which is 0.18 μB per atom, changes by +19.31% when squeezed and by −11.91% when stretched, so d ln m/d ln V is −7.80. The net moment changes by +0.125 and −0.098 μB per formula unit.", "The remaining notes are on the crystal's structure and ground state.", "The magnetic order is undecided, since the lowest states are too close to rank with confidence. DFT often gives a metal weak moments that the real one lacks, so this one's may not be real."]}, "run_times": {"this_property": ["r²SCAN+rVV10 relaxation in a fixed cell, 7 runs (6 atoms, 540 k-points, spin-polarised): from 55 s (1 step) to 3.0 min (5 steps) on 16 vCPUs (Intel Xeon), summing to 15 min."]}}